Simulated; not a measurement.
{"formula": "CoHf6Br15", "space_group": "Im-3m", "property": "spin–orbit splittings at the band edges", "method": {"name": "r²SCAN with spin–orbit coupling", "program": "dft", "known_error": "In our tests on 11 semiconductors with no atom heavier than tellurium, r²SCAN's split-off energies were typically 5% under the measured ones (in Carrier and Wei, arXiv:cond-mat/0403409), while its gaps are usually too narrow, and its spin splittings have had only one test against measurement (Sakano et al., arXiv:1205.3005)."}, "notes": ["The bands, and so the gap, were made self-consistent with spin–orbit coupling, with no atom moved.", "The crystal has an inversion, which with time reversal keeps every level twofold, so no band's spins are split.", "The remaining notes are on the crystal's structure and ground state.", "The gap of a halide in r²SCAN+rVV10 is typically 25 to 35% too narrow, by our tests."], "structure": {"cell": {"a": 10.585}, "sites": [["Co", "2a", 0, 0, 0], ["Hf", "12e", 0.2301, 0, 0], ["Br", "6b", 0, 0.5, 0.5], ["Br", "24h", 0, 0.2508, 0.2508]], "relaxed_in": "r²SCAN+rVV10", "starting_structure": "a guess, made by putting other elements into another crystal's structure, and relaxing or resizing it with learned potentials"}, "values": {"r²SCAN_gap_without_the_coupling_eV": 1.46, "r²SCAN_gap_with_the_coupling_eV": 1.36, "valence_top_at": "Γ", "conduction_bottom_at": "Γ", "valence_split_off_energy_eV": 0.11, "valence_spin_splitting_meV": 0, "valence_spin_splitting_coefficient_α_eV_Å": 0, "conduction_split_off_energy_eV": 0.027, "conduction_spin_splitting_meV": 0, "conduction_spin_splitting_coefficient_α_eV_Å": 0}, "ground_state": {"method": "r²SCAN+rVV10", "program": "dft", "energy_above_hull_meV_per_atom": 0, "magnetic_order": "none"}, "notes_on_the_results": {"notes": ["Without the coupling, the valence edge at Γ is a threefold level. With it, the edge there is twofold, counting spins, and a fourfold level lies 106 meV lower, which is the split-off energy. The coupling has the reverse of its sign in p orbitals, so papers often give this energy a minus sign.", "Without the coupling, the conduction edge at Γ is a threefold level. With it, the edge there is twofold, counting spins, and a fourfold level lies 27 meV higher, which is the split-off energy."]}, "run_times": {"this_property": ["r²SCAN single point, 2 runs (22 atoms): 10 s (3×3×3 k-mesh) and 21 s (4×4×4 k-mesh) on 4 vCPUs (Intel Xeon).", "r²SCAN single point with band energies (22 atoms, 3×3×3 k-mesh, bands at 22 k-points): 6 s on 16 vCPUs (AMD EPYC).", "r²SCAN single point with band energies (22 atoms, 3×3×3 k-mesh, bands at 2 k-points): 22 s on 4 vCPUs (Intel Xeon).", "r²SCAN+SOC single point with band energies (22 atoms, 3×3×3 k-mesh, with a search for the band edges over many further k-points): 12 s on 16 vCPUs (AMD EPYC).", "Together these used 8.3 vCPU-minutes."]}}